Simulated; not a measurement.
{"formula": "ZrCo4Sn6", "space_group": "I-42m", "property": "magnetic moments under pressure", "method": {"name": "r²SCAN, from cells of slightly less and more volume with the shape and atoms relaxed, at 0 K", "program": "dft", "known_error": "In our tests of r²SCAN on three strongly magnetic metals, the net moment's fall with pressure was within 12% of the measured one in two of them, but three times too small in YFe₂, and in 29 crystals whose d ln m/d ln V was 1 or more, another meta-GGA found no magnetic order in half, and typically differed by a factor of two in the rest."}, "notes": ["The values leave out spin–orbit coupling.", "The remaining notes are on the crystal's structure and ground state.", "r²SCAN puts the magnetic metals Cr, Fe and Co too low in energy beside many of their compounds, so one that has been made can seem unstable, most of all where that element is among its competing phases. r²SCAN puts grey tin, the reference for Sn, about 0.1 eV per atom too far below white tin, the metal (against the real difference in Mehl et al., arXiv:2010.07168). So a metal's formation energy can be about 0.1 eV too high for each Sn atom, as our fit to measured intermetallics also finds, with a wide scatter. That changes its energy above the hull only where elemental Sn is a competing phase."], "caution": "The crystal's structure or ground state is in some doubt; see the notes after the results.", "structure": {"cell": {"a": 6.578, "c": 9.327}, "sites": [["Zr", "2a", 0, 0, 0], ["Co", "8i", 0.1813, 0.1813, 0.4301], ["Sn", "4c", 0, 0.5, 0], ["Sn", "8i", 0.1646, 0.1646, 0.712]], "relaxed_in": "r²SCAN", "starting_structure": "a calculated one from the Alexandria database"}, "values": {"log_moment_slope_with_log_volume": 3.28, "hydrostatic_bulk_modulus_GPa": 118}, "ground_state": {"method": "r²SCAN", "program": "dft", "energy_above_hull_meV_per_atom": 131, "magnetic_order": "ferromagnetic"}, "notes_on_the_results": {"notes": ["With 2% less and more volume (steps of 0.02 in ln V), and the shape and atoms relaxed, in the same magnetic order, the pressure changes by +2.47 and −2.24 GPa, which is a bulk modulus of 118 GPa. Each 1% of volume changes a by 0.37% and c by 0.27%.", "The integral of the spin density's size, which is 0.14 μB per atom, changes by −6.12% when squeezed and by +7.00% when stretched, so d ln m/d ln V is 3.28. The net moment changes by −0.049 and +0.057 μB per formula unit.", "The remaining notes are on the crystal's structure and ground state.", "DFT often gives a metal weak moments that the real one lacks, so this one's may not be real."]}, "run_times": {"this_property": ["r²SCAN relaxation in a fixed cell, 5 runs (11 atoms, 432 k-points, spin-polarised): from 22 s (2 steps) to 64 s (3 steps) on 16 vCPUs, summing to 3.5 min."]}}